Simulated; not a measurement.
{"formula": "Hf2TeS6", "space_group": "C2/m", "property": "point defect", "of": {"defect": "interstitial Hf"}, "method": {"name": "HSE06 supercell at one k-point, with the atoms held where r²SCAN+rVV10 left them after a search in PBEsol, and corrected for its size", "program": "VASP 6.6.1, with our DFT code for the band gap and the permittivities, and pydefect 0.10.1 for the correction"}, "notes": ["Charges from +4 to 0 were calculated, in a supercell of 54 atoms whose images lie 11.0 Å apart. There, at one mean-value k-point, away from Γ, VASP relaxed 14 defect structures with PBEsol, and then, with r²SCAN+rVV10, the best at each charge that the defect held. A relaxation stops, often at its first step in the second functional, once it is predicted to gain under 4 meV more in the first or 8 meV in the second, and that gain is counted. One that runs out of steps may have up to 50 meV left. The size correction (after Kumagai and Oba) uses a static permittivity of 5 to 137 by axis.", "Each charge's spin was chosen at a k-point that splits degenerate levels, and in PBEsol unless another came close there, so a higher one may be the true one. Only its likeliest places were calculated, so a lower one may have been missed. Only the nearest neighbours are listed, so longer bonds may be left out.", "A shallow level's depth isn't the hybrid's own, since the model takes its mass and permittivity from the study in r²SCAN.", "The remaining notes are on the crystal's structure and ground state.", "The gap in r²SCAN+rVV10 is typically 20 to 30% too narrow, by our tests."], "caution": "Some of these results are doubtful; see the notes after them.", "values": {"host_band_gap_eV": 1.75, "stable_charges": [4, 3, 2, 1, 0], "further_charges_may_be_stable": true, "transition_levels": [{"charges": "+4/+3", "above_valence_band_eV": 1.64, "below_conduction_band_eV": 0.11, "kind": "shallow donor"}, {"charges": "+3/+2", "above_valence_band_eV": 1.69, "below_conduction_band_eV": 0.06, "kind": "shallow donor"}, {"charges": "+2/+1", "above_valence_band_eV": 1.73, "below_conduction_band_eV": 0.03, "kind": "shallow donor"}, {"charges": "+1/0", "above_valence_band_eV": 1.75, "below_conduction_band_eV": 0.0, "kind": "shallow donor"}]}, "structure": {"cell": {"a": 16.123, "b": 3.676, "c": 7.354, "beta": 102.36}, "sites": [["Hf", "4i", 0.3307, 0, 0.6625], ["Te", "2a", 0, 0, 0], ["S", "4i", 0.1673, 0, 0.0951], ["S", "4i", 0.1698, 0, 0.5785], ["S", "4i", 0.4932, 0, 0.7389]], "relaxed_in": "r²SCAN+rVV10", "starting_structure": "a calculated one from the Alexandria database"}, "ground_state": {"method": "r²SCAN+rVV10", "program": "our DFT code", "energy_above_hull_meV_per_atom": 71, "magnetic_order": "none"}, "notes_on_the_results": {"notes": ["VASP then ran HSE06 on two of the defect's structures and on the perfect cell, with the atoms held. Those are the states that were stable in r²SCAN or might become so, with any other spin that lay lowest in PBEsol but that neither of the two could hold, and the hybrid hasn't tested any other charge. The valence-band top is the perfect cell's highest level, moved by r²SCAN's step from its k-point to the true top, and the gap of 1.8 eV is HSE06's by our DFT code. These values leave out spin–orbit coupling, which hardly changes the ground state's gap.", "As the Fermi level rises through the gap, the defect's charge goes from +4 to +3, then +2, then +1, then 0. (+4/+3) is shallow: no deeper state of its electron was found, and a hydrogen-like model with a calculated band mass of 0.58 free-electron masses binds it by roughly 0.11 eV. (+3/+2) is shallow: no deeper state of its electron was found, and a hydrogen-like model with a calculated band mass of 0.58 free-electron masses binds it by roughly 0.062 eV. (+2/+1) is shallow: no deeper state of its electron was found, and a hydrogen-like model with a calculated band mass of 0.58 free-electron masses binds it by roughly 0.027 eV. (+1/0) is shallow: no deeper state of its electron was found, and a hydrogen-like model with a calculated band mass of 0.58 free-electron masses binds it by under 0.01 eV. No negative state was found to be stable in the gap.", "Counting from the valence-band top, the study from r²SCAN+rVV10's energies, in the same gap, has (+4/+3) shallow, about 0.11 eV from the conduction-band bottom by a hydrogen-like model; (+3/+2) shallow, about 0.062 eV from the conduction-band bottom by a hydrogen-like model; (+2/+1) shallow, about 0.027 eV from the conduction-band bottom by a hydrogen-like model; (+1/0) shallow, under 0.01 eV from the conduction-band bottom by a hydrogen-like model.", "At a charge of +4, it has 6 S at 2.51 to 2.56 Å.", "Where Hf has a partly filled d or f shell, its levels are less sure, since its structures and spins come from semilocal functionals, and a hybrid too can misplace such a shell. No run was made at a negative charge, since the search stops where PBEsol shows no level of the defect's own for more electrons, so such a state isn't ruled out."], "on_the_method": {"known_error": "This sort of defect wasn't checked systematically, but donors' levels deeper than 0.1 eV were 0.3 eV from measured ones on average, and anion vacancies' 0.5 eV."}}, "run_times": {"this_property": ["Our DFT code, r²SCAN single point, 2 runs (9 atoms): 9 s (36 k-points) and 13 s (200 k-points) on 4 vCPUs (AMD EPYC).", "Our DFT code, r²SCAN single point with band energies, 3 runs (9 atoms, 36 k-points): from 11 s (bands at 25 k-points) to 22 s (bands at 110 k-points) on 4 vCPUs (AMD EPYC), summing to 48 s.", "Our DFT code, HSE06 single point with band energies (9 atoms, 80 k-points, bands at 4 k-points): 97 s on 16 vCPUs (AMD EPYC).", "Our DFT code, r²SCAN single point with band energies (9 atoms, 96 k-points, bands at 4 k-points): 18 s on 4 vCPUs (Intel Xeon).", "Our DFT code, r²SCAN DFPT Γ-point phonons, permittivity and Born charges with their ground state (9 atoms, 80 k-points, further k-points of its own for the field's response): 38 s on 16 vCPUs (AMD EPYC).", "Our DFT code, r²SCAN DFPT Γ-point phonons with their ground state (9 atoms, 288 k-points): 74 s on 16 vCPUs (Intel Xeon).", "pydefect, finite-size charge corrections, 18 runs: 2 to 4 s each on 4 vCPUs (AMD EPYC), summing to 60 s.", "Its runs, timed or not, include those on the perfect crystal, and the semilocal search for the defect's structures."]}}